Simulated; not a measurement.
{"property": "segregation of a dopant, solute or vacancy to a planar fault", "host": "Ir", "host_structure": "fcc", "fault": "intrinsic stacking fault on (1 1 1)", "guest": "Nb on a site of Ir", "series": ["Guests on sites of Ir at the intrinsic stacking fault on (1 1 1) in fcc Ir"], "definition": "A segregation energy is that of the cell with the guest at a site, less that with it at the reference, 12.2 Å from the fault's middle. A negative one means that the fault binds the guest.", "method": "r²SCAN, with plane waves and PAW, in a fixed periodic cell of 132 sites, in which the faults lie 24 Å apart and the guest 9.4 Å from its images. The learned potential PET-MAD, which knows no charge, relaxed 15 starts, with the guest or its neighbours pushed off each site. r²SCAN relaxed every atom, from each ideal site, keeping each start's symmetry. The plane waves faded out smoothly about a cutoff of 570 eV, with Gaussian smearing of 0.2 eV, and energies are taken to zero width. It was relaxed on 4×4×1 k-points, and its energy is on 7×7×2. The DFT code's search for lower electronic states ran on each final structure, on the coarser mesh, and included magnetic ones. PBEsol and RPBE repeated the main sites as single points on r²SCAN's structures, at 330 and 330 eV. The structures were scaled by 0.996 for PBEsol and 1.011 for RPBE, which brings the pure host to that functional's own volume. There is no spin–orbit coupling, and no vibration or temperature. Neighbours are listed out to 3.32 Å, or to 1.22 times the nearest one's distance if that is more.", "known_errors": "No segregation energy has been checked directly. The changes that they imply in an intrinsic fault's energy missed their check against four measured alloys of Cu and Ag, with 5 to 10% of solute: all fell, as measured, but the median error was 75% (8 mJ/m²), and the three of Cu fell too far. Wider or longer cells, or denser k-meshes, moved the energies of ten substitutional solutes in nonmagnetic elemental metals by 0.005 eV (5%) on average, and at most by 0.02. Larger cells weren't tried in compounds. A search with three times the starts and no symmetry changed one of 13 cases drawn at random, none of them an interstitial, by over 0.01 eV. That was Ni in TiN, by 0.06, which can leave its site in several directions. A metal's expansion is an estimate, corrected by the finer mesh's stress and a guessed stiffness, and can differ by 0.05 Å from its relaxed structure's.", "segregation_energy_on_the_site_nearest_the_fault's_middle_eV": {"r2SCAN": -0.348, "PBEsol": -0.326, "RPBE": -0.3}, "agreement": "The methods agree on the sign. They span 0.048, or 15% of their mean size.", "sites": [{"height_ang": -1.12, "segregation_energy_eV": {"r2SCAN": -0.348, "PBEsol": -0.326, "RPBE": -0.3}, "r2SCAN": {"without_the_guest": {"stacking": "hexagonal", "neighbours_ang": "9 Ir at 2.718, 3 Ir at 2.741", "bader_charge_e": -0.02}, "neighbours_ang": "3 Ir at 2.711, 6 Ir at 2.726, 3 Ir at 2.734", "move_off_the_site_ang": 0.04, "bader_charge_e": 1.62, "segregation_on_the_coarser_mesh_eV": -0.378}}, {"height_ang": -3.34, "segregation_energy_eV": {"r2SCAN": -0.216, "PBEsol": -0.187, "RPBE": -0.179}, "r2SCAN": {"without_the_guest": {"stacking": "cubic", "neighbours_ang": "6 Ir at 2.715, 6 Ir at 2.719", "bader_charge_e": 0.02}, "neighbours_ang": "3 Ir at 2.703, 6 Ir at 2.709, 3 Ir at 2.749", "move_off_the_site_ang": 0.04, "bader_charge_e": 1.64, "segregation_on_the_coarser_mesh_eV": -0.21}}, {"height_ang": -5.55, "segregation_energy_eV": {"r2SCAN": 0.043}, "r2SCAN": {"without_the_guest": {"stacking": "cubic", "neighbours_ang": "3 Ir at 2.713, 9 Ir at 2.720", "bader_charge_e": 0.0}, "neighbours_ang": "6 Ir at 2.713, 6 Ir at 2.720", "move_off_the_site_ang": 0.01, "bader_charge_e": 1.63, "segregation_on_the_coarser_mesh_eV": 0.068}}, {"height_ang": -10.0, "segregation_energy_eV": {"r2SCAN": -0.012}, "r2SCAN": {"without_the_guest": {"stacking": "cubic", "neighbours_ang": "12 Ir at 2.719", "bader_charge_e": 0.0}, "neighbours_ang": "6 Ir at 2.713, 6 Ir at 2.722", "move_off_the_site_ang": 0.0, "bader_charge_e": 1.63, "segregation_on_the_coarser_mesh_eV": 0.007}}, {"height_ang": -12.22, "role": "the reference", "stands_at_eV": 0.0, "r2SCAN": {"without_the_guest": {"stacking": "cubic", "neighbours_ang": "12 Ir at 2.719", "bader_charge_e": 0.0}, "neighbours_ang": "6 Ir at 2.713, 6 Ir at 2.721", "move_off_the_site_ang": 0.0, "bader_charge_e": 1.63}}], "change_in_the_fault's_energy_for_each_percent_of_those_sites_mJ_per_m2": {"about": "It's an estimate for dilute guests spread at random, with no segregation. One part sums the energies on the 6 atomic planes of Ir nearest the fault, and is uncertain by about 1.8, from the reference alone. The other is from the clean fault's energies in the DFT code under biaxial strains of ±2%, as each per cent changes the lattice by +0.064%, taken as alike along all axes.", "r2SCAN": -27.1, "its_parts": {"from_the_sites": -26.1, "from_the_lattice": -1.1}}, "relaxation_volume_at_the_reference_from_the_cell's_pressure_r2SCAN_ang3": 2.8, "clean_fault_r2SCAN": {"energy_mJ_per_m2": 437, "expansion_along_the_normal_ang": 0.01, "volume_for_each_site_ang3": 14.22}, "perfect_crystal_r2SCAN": {"space_group": "Fm-3m (225)", "unstrained_cell_to_which_the_indices_refer": {"a_ang": 3.845, "b_ang": 3.845, "c_ang": 3.845, "alpha": 90.0, "beta": 90.0, "gamma": 90.0}, "bulk_modulus_at_fixed_shape_and_sites_GPa": 377}, "structures_r2SCAN": {"about": "The atoms are those nearest the guest, in Å from it, with z along the fault's normal.", "cell_ang": [[8.157, -4.709, 0.0], [0.0, 9.419, 0.0], [0.0, 0.0, 24.431]], "at_a_height_of_-1.12_ang": ["Nb 0.000 0.000 0.000", "Ir 1.385 0.800 2.189", "Ir 0.000 -1.600 2.189", "Ir -1.385 0.800 2.189", "Ir 1.361 2.361 -0.044", "Ir 2.725 -0.002 -0.044", "Ir -1.364 -2.359 -0.044", "Ir 1.364 -2.359 -0.044", "Ir -2.725 -0.002 -0.044", "Ir -1.361 2.361 -0.044", "Ir 1.354 0.782 -2.242", "Ir 0.000 -1.563 -2.242", "Ir -1.354 0.782 -2.242", "Ir -2.717 -1.569 2.205", "Ir 2.717 -1.569 2.205", "Ir 0.000 3.138 2.205", "Ir -2.715 -1.567 -2.255", "Ir 2.715 -1.567 -2.255", "Ir 0.000 3.135 -2.255", "Ir 0.000 0.000 4.408", "Ir 1.364 -3.925 2.203", "Ir -2.717 3.144 2.203", "Ir 4.078 2.354 -0.046", "Ir 0.000 -4.709 -0.046", "Ir -4.078 2.354 -0.046", "Ir 2.720 3.137 -2.262", "Ir 4.077 0.788 -2.262", "Ir -1.356 -3.924 -2.262", "Ir 1.356 -3.924 -2.262", "Ir -4.077 0.788 -2.262"], "at_the_reference": ["Nb 0.000 0.000 0.000", "Ir 1.357 2.350 0.000", "Ir 2.713 0.000 0.000", "Ir -1.357 -2.350 0.000", "Ir 1.357 -2.350 0.000", "Ir -2.713 0.000 0.000", "Ir -1.357 2.350 0.000", "Ir 1.359 0.785 -2.223", "Ir -1.359 -0.785 2.223", "Ir 1.359 -0.785 2.223", "Ir 0.000 -1.570 -2.223", "Ir 0.000 1.570 2.223", "Ir -1.359 0.785 -2.223", "Ir 2.719 1.570 2.219", "Ir -2.719 -1.570 -2.219", "Ir 0.000 -3.140 2.219", "Ir 2.719 -1.570 -2.219", "Ir -2.719 1.570 2.219", "Ir 0.000 3.140 -2.219", "Ir 4.078 2.355 0.000", "Ir 0.000 4.709 0.000", "Ir 4.078 -2.355 0.000", "Ir 1.358 0.784 4.441", "Ir -1.358 -0.784 -4.441", "Ir 0.000 -1.568 4.441", "Ir 1.358 -0.784 -4.441", "Ir -1.358 0.784 4.441", "Ir 0.000 1.568 -4.441", "Ir 2.722 -3.138 2.222", "Ir 1.357 -3.926 -2.222"]}, "run_times": ["r²SCAN relaxation of the perfect crystal, in the DFT code (1 atoms): 14 s on 8 vCPUs (AMD EPYC).", "r²SCAN relaxation of a fault, with single points of it and of the perfect crystal, in the DFT code, in which at least one calculation stopped for want of memory (11 atoms): 489 s on 16 vCPUs (AMD EPYC).", "a search of a guest's sites and forms on the learned potential PET-MAD (132 atoms): 53 s on 16 vCPUs (AMD EPYC).", "r²SCAN runs of the wide cell without a guest, in the DFT code, 2 runs (132 atoms): 134 to 470 s each on 16 vCPUs (AMD EPYC).", "r²SCAN relaxation and single point of a guest at one site, in the DFT code, 5 runs (132 atoms): 1,604 to 3,334 s each on 16 vCPUs (AMD EPYC, Intel Xeon).", "PBEsol search for the perfect crystal's volume, in the DFT code (1 atoms): 5 s on 8 vCPUs (AMD EPYC).", "PBEsol single points on r²SCAN's structures, in the DFT code, 3 runs (132 atoms): 387 to 844 s each on 16 vCPUs (AMD EPYC).", "RPBE search for the perfect crystal's volume, in the DFT code (1 atoms): 4 s on 8 vCPUs (AMD EPYC).", "RPBE single points on r²SCAN's structures, in the DFT code, 3 runs (132 atoms): 589 to 1,090 s each on 16 vCPUs (AMD EPYC, Intel Xeon)."]}